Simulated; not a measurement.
{"formula": "MgTaZn2", "space_group": "P4/mmm", "property": "plasma frequency and Fermi velocity", "method": {"name": "r²SCAN", "program": "The DFT code and BoltzTraP2 26.3.1", "known_error": "In our tests on 28 metals, its plasma frequencies missed the measured ones by 13% in the median and were mostly too high, most of all in the magnets Fe and FeSn, at 1.7 and 2.6 times the measured."}, "notes": ["BoltzTraP2 interpolated the bands from 276 irreducible k-points. The sums over the Fermi surface are at 300 K, without spin–orbit coupling. The plasma frequency is Drude's, unscreened. All electrons are taken to have one mean free path λ, which isn't calculated. Correlations that make electrons heavier are left out."], "structure": {"cell": {"a": 2.93, "c": 7.511}, "sites": [["Mg", "1a", 0, 0, 0], ["Ta", "1b", 0, 0, 0.5], ["Zn", "2h", 0.5, 0.5, 0.2504]], "relaxed_in": "r²SCAN", "starting_structure": "a calculated one from the Alexandria database"}, "values": {"plasma_frequency_eV": 4.53, "rms_fermi_velocity_1e5_m_per_s": 6.95, "resistivity_times_mean_free_path_1e-16_ohm_m2": 17.3, "lowest_plasma_frequency_eV": 3.52, "highest_plasma_frequency_eV": 4.96, "resistivity_times_mean_free_path_along_best_axis_1e-16_ohm_m2": 14.5, "resistivity_times_mean_free_path_along_worst_axis_1e-16_ohm_m2": 27.7}, "ground_state": {"method": "r²SCAN", "program": "dft", "energy_above_hull_meV_per_atom": 95, "magnetic_order": "none"}, "notes_on_the_results": {"notes": ["The plasma frequency is 4.96 eV in the ab plane and 3.52 along c, with a root mean square of 4.53. On their own k-mesh, these sums have 0.26 states per eV and atom at the Fermi level.", "The resistivity times λ is 14.5 × 10⁻¹⁶ Ω m² in the ab plane and 27.7 along c, with a harmonic mean of 17.3."]}, "run_times": {"this_property": ["r²SCAN single point with band energies, 3 runs (4 atoms, 726 k-points): from 12 s (bands at 126 k-points) to 15 s (bands at 320 k-points) on 4 vCPUs (Intel Xeon), summing to 39 s.", "BoltzTraP2, band interpolation and Boltzmann transport, 2 runs (4 atoms, 4 bands): 8 s (126 irreducible k-points) and 10 s (276 irreducible k-points) on 4 vCPUs (AMD EPYC).", "Together these used 3.8 vCPU-minutes."]}}